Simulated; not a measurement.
{"material": "amorphous In₁₄Te₈₆", "family": "selector and phase-change alloys", "design": {"base": "Te", "second": "In", "second_percent": 14, "third": null, "third_percent": 0, "fourth": null, "fourth_percent": 0}, "nominal_atomic_percent": {"In": 14.0, "Te": 86.0}, "method": "One cell of this glass. A learned potential (a NEP) made a melt of about 100 atoms at 1400 K. The DFT code then cooled it on r²SCAN+rVV10's own forces, from 1200 to 300 K at 14 K/ps under 0.3 GPa, at Γ, with large-core PAW datasets, a cutoff of 300 eV, a smearing of 0.15 eV, steps of 12 fs and a loose convergence of the electrons. It then relaxed the atoms and the volume at 0 K, with its usual datasets. One cell's values scatter about the glass's. The load was chosen to bring six trial glasses near their measured densities when a learned potential cooled them. So fast a quench leaves more disorder than a real glass has, and the composition may really crystallise or unmix. The DFT code calculated the cells in r²SCAN+rVV10 at Γ, without spin. A cell counts as relaxed if no force is over 0.15 eV/Å. A learned potential proposes how the ions follow a strain or a field, and directions in which it slides are pinned. That can leave one cell's modulus a fifth too high. The moduli are Voigt's averages, an upper bound. Neighbours are counted within 0.4 Å of the sum of their covalent radii but not across four-membered rings, and their means are over the atoms. The mean bond length averages each kind of bond's median. The formation energy is from the elements' crystals, in the same build and at the same cutoff but on their own k-meshes, with no correction. The electrons' responses are plain r²SCAN's. ε∞ and the Born charges are by perturbation theory, on a shifted 2×2×2 mesh. The spectrum is the DFT code's, of independent electrons on a 2×2×2 mesh, with the empty bands raised by HSE06's shift. Tauc's line is fitted where α is 100,000 to 400,000 per cm. The index is at 1550 nm, from that spectrum alone. The index leaves out the defects' absorption, below the Tauc gap or under 0.25 eV in r²SCAN. From that cut up to the foot of the range of Tauc's fit, or to 0.2 eV above the cut if that is higher, ε₂ is capped by a curve of Tauc's form, (1 − cut/E)², which is scaled to meet the spectrum there, so that ε₂ falls to zero with no step. That shape is a choice. The cut, and the share of ε₂ that the cap keeps, are the whole glass's. A nearly gapless cell's index can be a fifth from the others'. In plain r²SCAN this cell's gap is 0.51 eV at Γ, but 0.09 eV on the spectrum's mesh, so a gap at Γ overstates its band gap.", "check_against_measurements": "None of these values has been checked against measurements.", "atoms_in_the_cell": {"In": 14, "Te": 86}, "density_g_per_cm3": 5.733, "youngs_modulus_gpa": null, "mean_coordination": 2.62, "mean_bond_length_angstrom": 2.827, "formation_energy_ev_per_atom": -0.035, "refractive_index": 4.308, "tauc_gap_ev": null, "bulk_modulus_gpa": null, "shear_modulus_gpa": null, "hse06_gap_between_levels_at_gamma_ev": 0.75, "failures": ["It gave no response to a field. Its gap in r²SCAN is under 0.25 eV, at Γ or on a 2×2×2 mesh, which is too narrow for a response to a field."], "structure_relaxed_by_dft": {"cubic_cell_side_angstrom": 15.388, "positions_angstrom": {"In": [[12.004, 4.062, 7.212], [10.168, 10.559, 9.772], [4.619, 2.339, 1.052], [11.121, 14.45, 10.97], [14.38, 6.478, 1.942], [15.315, 7.39, 7.499], [1.781, 5.832, 4.575], [7.063, 9.037, 8.257], [0.594, 12.607, 6.13], [4.839, 14.321, 5.467], [0.659, 3.476, 8.272], [7.052, 13.082, 10.689], [10.017, 11.75, 14.058], [15.209, 11.368, 2.331]], "Te": [[1.31, 14.639, 12.283], [12.769, 9.165, 14.986], [11.979, 5.459, 12.062], [8.922, 9.588, 6.209], [8.263, 13.964, 13.497], [6.841, 3.962, 1.586], [6.923, 1.533, 4.865], [4.853, 1.252, 13.714], [12.845, 2.075, 1.649], [8.771, 2.847, 15.38], [2.292, 5.599, 7.339], [14.137, 9.043, 3.546], [14.275, 11.732, 15.059], [12.777, 9.07, 6.935], [8.599, 7.686, 2.95], [5.5, 6.04, 14.52], [3.449, 1.049, 6.979], [8.876, 14.71, 9.325], [2.186, 14.532, 14.818], [9.164, 15.059, 4.803], [5.943, 6.767, 5.709], [4.498, 8.542, 7.265], [1.728, 2.377, 10.63], [11.212, 10.875, 2.819], [5.96, 2.132, 10.095], [2.493, 12.122, 2.24], [13.914, 5.168, 8.915], [7.437, 12.929, 4.783], [13.882, 0.646, 12.924], [3.151, 11.861, 4.938], [4.832, 4.685, 10.553], [11.743, 11.747, 11.783], [0.449, 1.43, 6.378], [10.742, 3.075, 11.399], [3.599, 5.958, 2.411], [14.229, 11.26, 7.937], [7.028, 14.959, 1.473], [10.496, 4.194, 3.55], [1.653, 13.996, 8.375], [11.922, 12.573, 4.973], [14.969, 0.352, 0.487], [3.246, 11.721, 8.721], [11.59, 8.196, 9.306], [0.551, 11.931, 11.629], [12.45, 3.878, 14.682], [10.922, 0.058, 13.577], [1.179, 1.027, 2.775], [7.834, 10.119, 14.69], [1.095, 8.647, 5.039], [4.408, 13.018, 11.737], [10.915, 6.098, 5.564], [12.981, 1.816, 5.656], [4.248, 8.659, 2.133], [14.361, 13.586, 3.958], [15.254, 3.095, 12.514], [5.724, 12.624, 7.891], [4.409, 15.285, 2.489], [5.303, 13.766, 14.238], [11.811, 6.072, 0.843], [0.47, 9.061, 9.7], [7.579, 6.056, 11.558], [4.351, 8.497, 13.796], [11.46, 12.857, 0.851], [9.492, 12.075, 7.495], [8.3, 7.585, 0.226], [13.385, 0.021, 9.62], [7.262, 2.067, 12.532], [9.902, 3.069, 8.755], [7.561, 10.219, 10.83], [3.662, 4.392, 13.151], [8.14, 6.396, 8.84], [14.69, 4.724, 4.044], [11.975, 15.123, 7.198], [1.619, 6.887, 11.041], [2.007, 3.284, 1.423], [4.099, 8.125, 11.099], [10.154, 1.178, 1.867], [6.093, 4.637, 7.545], [1.344, 10.779, 13.934], [4.384, 3.157, 5.418], [8.626, 3.636, 5.635], [6.418, 9.277, 3.771], [0.994, 6.965, 0.065], [7.195, 12.276, 2.044], [14.563, 7.807, 13.463], [9.969, 7.429, 12.285]]}}, "notes_on_the_results": {"why_null": "Values of tauc_gap_ev that aren't known to be sound are left out. Values of youngs_modulus_gpa, bulk_modulus_gpa and shear_modulus_gpa that aren't known to be sound are left out."}, "run_times": ["melt and quench on a learned NEP in LAMMPS, and an anneal on PET-MAD-S 1.6, of which only 4 hot melts are used here, 6 runs (100 atoms): 842 to 1,007 s each on 4 vCPUs (AMD EPYC).", "r²SCAN+rVV10 dynamics in the DFT code, for one of a quench's four stages, 16 runs (100 atoms): 149 to 202 s each on one H100.", "r²SCAN+rVV10 relaxation, 4 runs (100 atoms): 176 to 391 s each on 8 vCPUs (Intel Xeon).", "r²SCAN optical spectrum and HSE06 levels in the DFT code, 4 runs (100 atoms): 156 to 470 s each on 16 vCPUs (AMD EPYC, Intel Xeon).", "r²SCAN+rVV10 elastic constants in the DFT code, with the ions' moves proposed by the learned potential PET-MAD-S 1.6, 4 runs (100 atoms): 165 to 326 s each on 16 vCPUs (AMD EPYC).", "r²SCAN response to a field in the DFT code, 2 runs (100 atoms): 25 to 37 s each on one H100.", "r²SCAN+rVV10 force constants in the DFT code, along moves proposed by the learned potential PET-MAD-S 1.6, 2 runs (100 atoms): 137 to 218 s each on 16 vCPUs (AMD EPYC, Intel Xeon)."]}